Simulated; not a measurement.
{"formula": "Cu2BeSiSe4", "space_group": "I-42m", "property": "point defect", "of": {"defect": "Mg on Cu's site"}, "method": {"name": "HSE06 supercell at one k-point, with the atoms held where r²SCAN left them after a search in PBEsol, and corrected for its size", "program": "VASP 6.6.1, with our DFT code for the band gap and the permittivities, and pydefect 0.10.1 for the correction"}, "notes": ["Charges from +1 to −1 were calculated, in a supercell of 48 atoms whose images lie 10.1 Å apart. There, at one mean-value k-point, away from Γ, VASP relaxed nine defect structures with PBEsol, and then, with r²SCAN, the best at each charge that the defect held. A relaxation stops, often at its first step in the second functional, once it is predicted to gain under 4 meV more in the first or 8 meV in the second, and that gain is counted. One that runs out of steps may have up to 50 meV left. The size correction (after Kumagai and Oba) uses a static permittivity of 9.5 to 10.0 by axis.", "Only the nearest neighbours are listed, so longer bonds may be left out.", "The remaining notes are on the crystal's structure and ground state.", "Another structure of this formula, one from our own calculations in space group I-4, lies 34 meV per atom below the crystal.", "r²SCAN puts Cu's and Ag's filled d levels too high, so such a compound's gap is typically 0.6 to 1.1 eV too narrow, and can close."], "caution": "Some of these results are doubtful; see the notes after them.", "values": {"host_band_gap_eV": 1.7, "stable_charges": [1, 0, -1], "transition_levels": [{"charges": "+1/0", "above_valence_band_eV": 1.65, "below_conduction_band_eV": 0.05, "kind": "shallow donor"}, {"charges": "0/-1", "above_valence_band_eV": 1.66, "below_conduction_band_eV": 0.04}]}, "structure": {"cell": {"a": 5.312, "c": 11.176}, "sites": [["Cu", "4d", 0, 0.5, 0.25], ["Be", "2a", 0, 0, 0], ["Si", "2b", 0, 0, 0.5], ["Se", "8i", 0.247, 0.247, 0.1187]], "relaxed_in": "r²SCAN", "starting_structure": "a calculated one, made by putting other elements into a structure from the Materials Project or the Crystallography Open Database and relaxing it with the learned potential PET-OMat"}, "ground_state": {"method": "r²SCAN", "program": "our DFT code", "energy_above_hull_meV_per_atom": 37, "magnetic_order": "none"}, "notes_on_the_results": {"notes": ["VASP then ran HSE06 on three of the defect's structures and on the perfect cell, with the atoms held. Those are the states that were stable in r²SCAN or might become so, and the hybrid hasn't tested any other charge. The valence-band top is the perfect cell's highest level, moved by r²SCAN's step from its k-point to the true top, and the gap of 1.7 eV is HSE06's by our DFT code.", "As the Fermi level rises through the gap, the defect's charge goes from +1 to 0, then −1. (+1/0) is shallow: no deeper state of its electron was found, and a hydrogen-like model with a calculated band mass of 0.37 free-electron masses binds it by roughly 0.053 eV. (0/−1) lies 1.66 eV above the valence-band top and 0.04 eV below the conduction-band bottom.", "Counting from the valence-band top, the study from r²SCAN's energies, in the same gap, has (+1/0) shallow, about 0.053 eV from the conduction-band bottom by a hydrogen-like model; (0/−1) at 1.66 eV.", "At a charge of +1, it has 4 Se at 2.48 Å, where Cu had 4 Se at 2.38 Å. At a charge of −1, it has 4 Se at 2.45 to 2.53 Å, where Cu had 4 Se at 2.38 Å.", "In HSE06 some of the charge is in a band at a charge of 0, so that state is left out.", "These further numbers aren't settled. A state at a charge of 0 isn't counted, since some of the charge is in a band. If it is counted, then by HSE06's own states, at +1, 0 and −1, (+1/0) lies 0.06 eV inside the conduction band. The energy of so spread an electron depends on the cell. At its one k-point, the perfect crystal's lowest empty level lies 0.46 eV above the conduction-band bottom, and the electron gains up to 0.14 eV by exchange with itself.", "A shallow level's depth isn't the hybrid's own, since the model takes its mass and permittivity from the study in r²SCAN. The level (0/−1) lies so near the conduction-band bottom that the charge −1 may not be stable."], "on_the_method": {"known_error": "Twenty donors' levels were 0.13 eV from measured ones on average, but the eight deeper than 0.1 eV were 0.3 off and the worst 1.2."}}, "run_times": {"this_property": ["Our DFT code, r²SCAN single point (8 atoms, 75 k-points): 9 s on 4 vCPUs (AMD EPYC).", "Our DFT code, HSE06 single point with band energies (8 atoms, 5×5×5 k-mesh, bands at 5 k-points): 1.8 min on 16 vCPUs (AMD EPYC).", "Our DFT code, r²SCAN single point with band energies (8 atoms, 147 k-points, bands at 4 k-points): 9 s on 4 vCPUs (AMD EPYC).", "Our DFT code, r²SCAN DFPT Γ-point phonons, permittivity and Born charges with their ground state (8 atoms, 147 k-points, 9×9×9 k-mesh for the density and further k-points of its own for the field's response): 55 s on 16 vCPUs (AMD EPYC).", "pydefect, finite-size charge corrections, 10 runs: 2 s each on 4 vCPUs, summing to 20 s.", "Its runs, timed or not, include those on the perfect crystal, and the semilocal search for the defect's structures."]}}